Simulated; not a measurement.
{"formula": "AgBS2", "space_group": "R3c", "property": "point defect", "of": {"defect": "P on S's site", "site": ["S", "18b", 0.131, 0.0229, 0.1217]}, "method": {"name": "HSE06 supercell at one k-point, with the atoms held where r²SCAN left them after a search in PBEsol, and corrected for its size", "program": "VASP 6.6.1, with our DFT code for the band gap and the permittivities, and pydefect 0.10.1 for the correction", "known_error": "Only two deep acceptors' levels were checked, which were 0.06 and 0.13 eV deeper than measured; it binds localised holes less deeply than our study in r²SCAN, by up to 2 eV in the widest gaps."}, "notes": ["Only the nearest neighbours are listed, so longer bonds may be left out.", "The remaining notes are on the crystal's structure and ground state.", "r²SCAN puts Cu's and Ag's filled d levels too high, so such a compound's gap is typically 0.6 to 1.1 eV too narrow, and can close."], "caution": "Some of these results are doubtful; see the notes after them.", "values": {"host_band_gap_eV": 3.04, "stable_charges": [0, -1], "further_charges_may_be_stable": true, "transition_levels": [{"charges": "0/-1", "above_valence_band_eV": 0.82, "below_conduction_band_eV": 2.22}]}, "structure": {"cell": {"a": 15.517, "c": 7.322}, "sites": [["Ag", "18b", 0.0131, 0.4686, 0], ["B", "18b", 0.021, 0.1208, 0.6265], ["S", "18b", 0.0429, 0.2461, 0.6417], ["S", "18b", 0.131, 0.0229, 0.1217]], "relaxed_in": "r²SCAN", "starting_structure": "a guess, made by putting other elements into another crystal's structure, and relaxing or resizing it with learned potentials"}, "ground_state": {"method": "r²SCAN", "program": "our DFT code", "energy_above_hull_meV_per_atom": 0, "magnetic_order": "none"}, "notes_on_the_results": {"notes": ["Charges from +1 to −1 were calculated, in a supercell of 48 atoms whose images lie 10.2 Å apart. There, at one mean-value k-point, away from Γ, VASP relaxed ten defect structures with PBEsol, and then, with r²SCAN, the best at each charge that the defect held. A relaxation stops, often at its first step in the second functional, once it is predicted to gain under 4 meV more in the first or 8 meV in the second, and that gain is counted. One that runs out of steps may have up to 50 meV left. The size correction (after Kumagai and Oba) uses a static permittivity of 5.0 to 7.4 by axis. Of two sites it is on the one that is lowest at a charge of −1, by 0.10 eV in PBEsol. Its other charges were started only there, and on another site its levels may differ.", "VASP then ran HSE06 on three of the defect's structures and on the perfect cell, with the atoms held. Those are the states that were stable in r²SCAN or might become so, and the hybrid hasn't tested any other charge. The valence-band top is the perfect cell's highest level, moved by r²SCAN's step from its k-point to the true top, and the gap of 3.0 eV is HSE06's by our DFT code.", "As the Fermi level rises through the gap, the defect's charge goes from 0 to −1. (0/−1) lies 0.82 eV above the valence-band top and 2.22 eV below the conduction-band bottom. No positive state was found to be stable in the gap (but no starting structure put a second hole into the first one's distortion).", "Counting from the valence-band top, the study from r²SCAN's energies, in the same gap, has (0/−1) at 0.74 eV. That study's energy at a charge of 0 isn't plain r²SCAN's, whose self-interaction tends to spread a carrier. The trapped hole's energy is taken from its orbital, as calculated in the same structure without that carrier.", "At a charge of −1, it has 2 B at 1.85 Å and 1 Ag at 2.51 Å, where S had 2 B at 1.81 Å, and one Ag atom has moved 1.1 Å off its site. At a charge of 0, with one unpaired electron and 46% of the atoms' spin on one P, it has 2 B at 1.89 Å and 2 Ag at 2.52 to 2.73 Å, where S had 2 B at 1.81 Å, and 2 Ag atoms have moved 0.8 to 1.0 Å off their sites.", "With self-interaction taken out, the study in r²SCAN traps a hole 0.74 eV from the valence-band top, at a charge of 0. Methods can differ by half an eV or more on such a carrier, even on one structure.", "HSE06 often makes so wide a gap too narrow, by a few tenths of an eV or, in the widest, by over 2 eV, so levels may lie further from one edge or both than is given, and one just inside the true gap may be missed.", "The remaining notes are on the crystal's structure and ground state.", "Only estimates put some other structures of this formula higher, so one may still be lower. They rest partly on stored DFT results in our DFT code's r²SCAN+rVV10, shifted by a fit to the scale of our DFT code's r²SCAN, and partly on a structure that a learned potential relaxed, and DFT didn't."]}, "run_times": {"this_property": ["Our DFT code, r²SCAN single point (24 atoms, 28 k-points): 29 s on 4 vCPUs (Intel Xeon).", "Our DFT code, HSE06 single point with band energies (24 atoms, 28 k-points, bands at 2 k-points): 3.8 min on 16 vCPUs (AMD EPYC).", "Our DFT code, r²SCAN single point with band energies (24 atoms, 54 k-points, bands at 4 k-points): 52 s on 4 vCPUs (Intel Xeon).", "Our DFT code, r²SCAN DFPT Γ-point phonons, permittivity and Born charges with their ground state (24 atoms, 32 k-points, further k-points of its own for the field's response): 95 s on 16 vCPUs (AMD EPYC).", "pydefect, finite-size charge corrections, 14 runs: 2 to 3 s each on 4 vCPUs, summing to 30 s.", "Its runs, timed or not, include those on the perfect crystal, and the semilocal search for the defect's structures."]}}